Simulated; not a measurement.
{"formula": "Ba3SrSn2O6", "space_group": "P-3m1", "property": "Raman spectrum", "method": {"name": "harmonic modes at Γ, from force constants, Born charges and Raman tensors by perturbation theory in r²SCAN, with Placzek's formula for a powder's areas at 532 nm and 300 K, off resonance", "program": "The DFT code, with our own scripts for the modes, their symmetries and their areas", "known_error": "In our tests on 40 insulators, half of 110 measured Raman lines were met within 1.4%, and nine in ten within 7%; none of those crystals had an imaginary mode at Γ."}, "notes": ["Strongest means of largest area. Widths aren't calculated, and a narrow line may stand taller.", "A mode whose frequency is imaginary or zero has no Raman strength.", "Only a few kinds of bond are examined in naming a mode's motion, so it may also stretch others.", "A negative frequency is an imaginary one.", "The values leave out spin–orbit coupling.", "The remaining notes are on the crystal's structure and ground state.", "The gap in r²SCAN is typically 20 to 30% too narrow, by our tests."], "caution": "Some of these results are doubtful; see the notes after them.", "structure": {"cell": {"a": 6.256, "c": 7.099}, "sites": [["Ba", "1a", 0, 0, 0], ["Ba", "2d", "1/3", "2/3", 0.3818], ["Sr", "1b", 0, 0, 0.5], ["Sn", "2d", "1/3", "2/3", 0.8617], ["O", "6i", 0.1772, 0.8228, 0.7043]], "relaxed_in": "r²SCAN", "starting_structure": "a calculated one from the Alexandria database"}, "values": {"lines_allowed_by_symmetry": 9, "strongest_line_cm-1": null, "strongest_line_percent_of_area": null, "strongest_line_efficiency_1e-9_per_cm_per_sr": null, "total_efficiency_1e-9_per_cm_per_sr": null, "lines": [{"frequency_cm-1": -11, "symmetry": "Eg", "area_percent_of_strongest": null, "kinetic_energy_and_motion": "Ba 55%, O 42%"}, {"frequency_cm-1": 96, "symmetry": "A1g", "area_percent_of_strongest": null, "kinetic_energy_and_motion": "Ba 90%"}, {"frequency_cm-1": 100, "symmetry": "Eg", "area_percent_of_strongest": null, "kinetic_energy_and_motion": "Ba 37%, O 33%, Sn 30%"}, {"frequency_cm-1": 133, "symmetry": "Eg", "area_percent_of_strongest": null, "kinetic_energy_and_motion": "Sn 57%, O 38%; turns SnO₃ groups"}, {"frequency_cm-1": 166, "symmetry": "A1g", "area_percent_of_strongest": null, "kinetic_energy_and_motion": "Sn 78%; shifts SnO₃ groups"}, {"frequency_cm-1": 271, "symmetry": "Eg", "area_percent_of_strongest": null, "kinetic_energy_and_motion": "O 93%; bends SnO₃ groups"}, {"frequency_cm-1": 377, "symmetry": "A1g", "area_percent_of_strongest": null, "kinetic_energy_and_motion": "O 92%; bends SnO₃ groups"}, {"frequency_cm-1": 560, "symmetry": "Eg", "area_percent_of_strongest": null, "kinetic_energy_and_motion": "O 94%; stretches Sn–O antisymmetrically"}, {"frequency_cm-1": 681, "symmetry": "A1g", "area_percent_of_strongest": null, "kinetic_energy_and_motion": "O 95%; stretches Sn–O symmetrically"}], "optical_modes_by_where_symmetry_allows_them": {"Raman": "4A1g + 5Eg", "infrared": "5A2u + 6Eu", "neither Raman nor infrared": "A1u + A2g"}, "mean_electronic_permittivity": 4.41}, "ground_state": {"method": "r²SCAN", "program": "dft", "energy_above_hull_meV_per_atom": 14, "magnetic_order": "none"}, "notes_on_the_results": {"notes": ["By the unsettled areas, the line of largest area above 50 cm⁻¹, at 133 cm⁻¹ and of symmetry Eg, has an efficiency of 480 × 10⁻⁹ per cm and steradian, and 53% of the area of all the lines above 50 cm⁻¹. Together, they have 907 × 10⁻⁹ per cm and steradian.", "No strongest line or area counts as a value, since the structure is unstable as calculated.", "With a least direct gap of only 2.63 eV in r²SCAN, the Raman strengths are rough, and in our test a gap of 1.2 eV gave ZnO the wrong strongest line. They grow fast as a gap narrows, so any error in the gap shows in them, and a laser of 2.33 eV that is near the real gap, or above it, gives other strengths, by resonance.", "An imaginary frequency means that in r²SCAN the crystal would distort along that vibration. Moving the atoms along the vibration at 124i cm⁻¹ would lower the space group to P-3.", "An imaginary mode, A2g at 124i cm⁻¹, isn't Raman-active, and so isn't among the lines.", "Its harmonic spectrum, by frozen waves, has a mode of 126i cm⁻¹ at A, so the crystal may distort at 0 K, and all of this is for the undistorted structure."]}, "run_times": {"this_property": ["r²SCAN DFPT Γ-point phonons, permittivity and Born charges with their ground state (12 atoms, 100 k-points, further k-points of its own for the field's response): 36 s on 16 vCPUs (Intel Xeon).", "r²SCAN DFPT Raman tensors and χ⁽²⁾ with their ground state (12 atoms, 4×4×4 k-mesh, further k-points of its own for the field's response): 1.7 min on 16 vCPUs (Intel Xeon).", "Together these used 37 vCPU-minutes."]}}